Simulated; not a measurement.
{"material": "Ti₅Si₃ on CdTe(001)", "family": "semiconductors under one contact", "design": {"semiconductor": "CdTe", "face": "(001)", "contact": "Ti5Si3"}, "name": "Ti₅Si₃ on CdTe(001)", "semiconductor": "CdTe", "semiconductor_face": "(001)", "contact": "Ti5Si3", "contact_structure": "Mn₅Si₃ type", "contact_space_group": "P6_3/mcm", "spin": "none, so any magnetic order is left out", "terminating_element": null, "segregated_element": null, "method": "Periodic cells of alternating semiconductor and contact, each with two interfaces and its own orientation of the contact, which takes the strain. The learned potential PET-MAD chose each cell's endings and arrangement. Our DFT code then relaxed all but the semiconductor's middle in r²SCAN (PAW, 480 eV). A barrier joins r²SCAN's Fermi level to the bulk's HSE06 band edges through the electrostatic potential in that middle, with spin–orbit coupling in the valence edge. It and the interface energy are means of the cell's two interfaces. The interface energy is against the bulk semiconductor and the strained contact, whose strain energy is the learned potential's, at the chemical potentials given, which are in the middle of any range that is left free, and against the pure element for any added atoms. That with no reservoir has each cell at the potentials that favour it least, of those that the two crystals allow. A relaxation has settled once its forces are under 0.12 eV/Å and the next step promises under 0.03 eV, or once they are under 0.35 eV/Å and two steps have gained under 0.03 eV.", "check_against_measurements": {"summary": "The calculated electron barriers were compared with 84 published values, for cleanly laid metals and a few silicides on 16 semiconductors, and their difference between two semiconductors under one contact was 0.42 eV off (root mean square), or 0.38 eV without two partly finished cases. Diamond, SiC, GaN and ZnO were then set aside, as their barriers had been 0.6 to 1.2 eV off in separate checks of changing the contact, and on the other eleven it was 0.30 eV off, against 0.58 eV for predicting none, with barriers that were 0.16 eV too low on average, and nearly 0.4 eV on ZnS, ZnTe and CdTe. The difference between two contacts on one III–V crystal was worse than predicting none, and so was that between two nitrides or other such compounds on Si or Ge. On Ge, counting a later comparison, six of the seven contacts that were calculated under 0.35 eV measure 0.49 to 0.60. The ordered alloys, InAs, GaSb, AlSb, AlP, BP, BAs, BeTe, CdSe, the polar faces of CdS, compound contacts on any of these but Si and Ge, hole barriers, interface energies and the effect of changing the face are unchecked.", "properties": {"electron barrier": {"bar": "missed, with an error in a change of 0.42 eV, against a bar of 0.40 and 1.50 for predicting no change, once two partly finished cases are counted", "least_change_taken_as_resolved": "0.45 eV"}}, "failed": {"a barrier's change between two contacts on one III–V crystal": "an error in a change of 0.22 eV, against a bar of 0.40 and 0.17 for predicting no change", "a barrier's change between two nitrides or other such compounds on Si or Ge": "an error in a change of 0.36 eV, against a bar of 0.40 and 0.26 for predicting no change"}}, "notes": ["with one cell, the barrier is that of the arrangement found, and another search could give a different one", "every interface is clean and at 0 K; the search lets the outer 3 to 4 Å of each crystal mix, which for a reactive metal can take up most or all of the contact, as that may be only 11 Å thick", "the search is short and can miss the lowest arrangement, and the barriers have no image lowering or band bending", "the k-mesh is shifted to leave out the zone's centre, so states at a band's very edge aren't sampled; a negative barrier means that the Fermi level lies in the band, and its size is rough", "VASP supplied the band edges' small steps from the k-mesh to the true extrema, and the spin–orbit shift"], "caution": "Some of these results are doubtful; see the notes after them.", "electron_barrier_eV": 0.17, "hole_barrier_eV": 1.08, "hse06_band_gap_eV": 1.24, "interface_energy_J_per_m2": 0.67, "interface_energy_with_no_reservoir_J_per_m2": 1.42, "values_are": "means over the cells", "cells_without_a_result": 0, "barrier_standard_error_eV": 0.14, "barrier_standard_error_is": "from the 0.14 eV by which such a contact's cells usually scatter", "chemical_potentials_against_the_elements_eV": {"Cd": -0.57, "Te": -0.57, "Ti": -0.65, "Si": -1.08}, "cells": [{"contact_face": "(11-21)", "contact_strains_percent": [3.8, 1.8], "area_angstrom2": 86.1, "formula": "Cd28Si24Te33Ti48", "electron_barrier_eV": 0.17, "hole_barrier_eV": 1.08, "interface_energy_J_per_m2": 0.67, "rough_electron_barriers_at_the_semiconductors_upper_and_lower_faces_from_the_field_in_its_middle_eV": [0.03, 0.3], "k_mesh": [4, 4, 1], "largest_force_eV_per_angstrom": 0.082, "relaxation_settled": true, "thickest_mixed_layer_angstrom": 0.0, "contact_atoms": 72, "contact_atoms_over_3.6_angstrom_from_the_semiconductors": 48, "structure_from_the_learned_potential": {"lattice_angstrom": [[9.278, 0.0, 0.0], [0.0, 9.278, 0.0], [3.14, 1.143, 38.188]], "species": ["Ti", "Ti", "Ti", "Ti", "Ti", "Ti", "Ti", "Si", "Si", "Si", "Ti", "Si", "Ti", "Ti", "Si", "Si", "Ti", "Ti", "Ti", "Ti", "Ti", "Ti", "Ti", "Te", "Te", "Te", "Te", "Cd", "Cd", "Cd", "Cd", "Te", "Te", "Te", "Te", "Cd", "Cd", "Cd", "Cd", "Te", "Te", "Te", "Te", "Cd", "Cd", "Cd", "Cd", "Te", "Te", "Te", "Te", "Cd", "Cd", "Cd", "Cd", "Te", "Te", "Te", "Te", "Cd", "Cd", "Cd", "Cd", "Te", "Te", "Te", "Te", "Cd", "Cd", "Cd", "Cd", "Te", "Te", "Te", "Te", "Cd", "Cd", "Te", "Cd", "Cd", "Te", "Te", "Te", "Te", "Ti", "Ti", "Ti", "Ti", "Ti", "Ti", "Ti", "Si", "Si", "Ti", "Ti", "Si", "Ti", "Si", "Si", "Si", "Ti", "Ti", "Ti", "Ti", "Ti", "Ti", "Ti", "Ti", "Si", "Si", "Si", "Ti", "Ti", "Si", "Si", "Si", "Ti", "Ti", "Ti", "Ti", "Ti", "Ti", "Ti", "Ti", "Si", "Si", "Si", "Ti", "Ti", "Si", "Si", "Si", "Ti"], "cartesian_positions_angstrom": [[4.015, 1.499, -16.048], [1.66, 3.854, -16.045], [1.598, 8.309, -16.004], [8.466, 1.434, -15.995], [4.799, 7.564, -15.996], [7.715, 4.645, -15.994], [7.791, 7.637, -15.05], [0.501, 5.921, -14.752], [6.084, 0.352, -14.743], [5.817, 5.669, -14.507], [1.634, 1.473, -14.467], [3.606, 3.442, -14.433], [3.144, 6.096, -14.435], [6.256, 2.995, -14.425], [8.983, 3.234, -14.311], [3.387, 8.824, -14.309], [1.136, 7.972, -13.2], [8.128, 1.024, -13.169], [7.825, 5.144, -12.989], [5.277, 7.673, -12.973], [1.641, 4.111, -12.891], [4.299, 1.48, -12.888], [4.734, 4.588, -12.461], [7.886, 7.767, -11.967], [1.586, 1.358, -11.677], [2.894, 6.413, -11.628], [6.593, 2.811, -11.6], [0.042, 4.598, -10.435], [4.723, 9.168, -10.4], [4.607, 4.559, -9.457], [0.104, 0.053, -9.355], [0.151, 6.81, -8.252], [9.126, 2.542, -8.184], [4.806, 7.072, -8.194], [4.482, 2.066, -8.198], [6.789, 2.314, -6.538], [7.12, 6.959, -6.542], [2.189, 2.322, -6.533], [2.472, 6.966, -6.549], [6.959, 4.639, -4.92], [6.959, 9.278, -4.92], [2.32, 4.639, -4.92], [2.32, 9.278, -4.92], [0.0, 0.0, -3.28], [0.0, 4.639, -3.28], [4.639, 0.0, -3.28], [4.639, 4.639, -3.28], [0.0, 2.32, -1.64], [0.0, 6.959, -1.64], [4.639, 2.32, -1.64], [4.639, 6.959, -1.64], [2.32, 6.959, 0.0], [2.32, 2.32, 0.0], [6.959, 6.959, 0.0], [6.959, 2.32, 0.0], [2.32, 9.278, 1.64], [2.32, 4.639, 1.64], [6.959, 9.278, 1.64], [6.959, 4.639, 1.64], [4.639, 4.639, 3.28], [4.639, 0.0, 3.28], [9.278, 4.639, 3.28], [9.278, 0.0, 3.28], [4.639, 6.959, 4.92], [4.639, 2.32, 4.92], [9.278, 6.959, 4.92], [9.278, 2.32, 4.92], [6.954, 2.424, 6.525], [6.929, 6.778, 6.57], [2.342, 2.15, 6.528], [2.35, 6.99, 6.549], [2.754, -0.042, 8.247], [6.47, 4.567, 8.302], [2.399, 4.585, 8.161], [6.774, 0.058, 8.173], [0.136, 8.953, 8.701], [9.073, 4.647, 9.012], [9.241, 6.919, 10.874], [3.116, 5.277, 10.87], [7.208, 0.85, 10.931], [5.742, 7.326, 11.955], [0.196, 3.514, 11.975], [1.941, 9.191, 12.155], [4.629, 2.482, 12.231], [7.732, 5.576, 12.749], [8.262, 8.609, 13.188], [1.528, 6.049, 13.211], [4.637, 5.012, 13.375], [7.155, 2.48, 13.375], [4.421, -0.037, 13.531], [2.165, 2.306, 13.56], [9.117, 1.332, 14.628], [3.488, 6.96, 14.641], [6.239, 7.181, 14.767], [0.057, 4.082, 14.776], [8.873, 6.705, 14.792], [1.546, 8.662, 14.819], [6.671, 4.515, 14.862], [6.408, 0.534, 15.112], [2.694, 4.27, 15.125], [4.701, 2.548, 15.38], [7.701, 2.595, 16.325], [4.757, 5.546, 16.334], [4.013, 8.738, 16.346], [1.604, 1.855, 16.35], [8.475, 8.668, 16.397], [1.544, 6.319, 16.41], [7.741, 5.582, 17.084], [0.44, 3.981, 17.399], [6.14, 7.562, 17.396], [5.709, 3.55, 17.732], [6.252, 0.942, 17.746], [3.102, 4.1, 17.756], [3.646, 1.494, 17.897], [3.296, 6.742, 18.221], [8.896, 1.14, 18.217], [1.656, 8.778, 18.384], [0.868, 5.702, 19.263], [7.857, 7.992, 19.261], [4.711, 8.762, 19.268], [1.639, 2.556, 19.272], [7.771, 3.321, 19.273], [5.478, 5.611, 19.274], [4.697, 2.54, 20.149], [6.733, 0.899, 20.314], [3.053, 4.576, 20.321], [2.703, 0.547, 20.637], [3.252, 7.22, 20.792], [0.098, 1.1, 20.795], [0.652, 7.778, 20.787], [0.207, 3.757, 21.135], [5.912, 7.33, 21.13], [7.884, 5.73, 21.461]]}, "structure_relaxed_in_r2scan": {"lattice_angstrom": [[9.278, 0.0, 0.0], [0.0, 9.278, 0.0], [3.147, 1.154, 38.202]], "species": ["Ti", "Ti", "Ti", "Ti", "Ti", "Ti", "Ti", "Si", "Si", "Si", "Ti", "Si", "Ti", "Ti", "Si", "Si", "Ti", "Ti", "Ti", "Ti", "Ti", "Ti", "Ti", "Te", "Te", "Te", "Te", "Cd", "Cd", "Cd", "Cd", "Te", "Te", "Te", "Te", "Cd", "Cd", "Cd", "Cd", "Te", "Te", "Te", "Te", "Cd", "Cd", "Cd", "Cd", "Te", "Te", "Te", "Te", "Cd", "Cd", "Cd", "Cd", "Te", "Te", "Te", "Te", "Cd", "Cd", "Cd", "Cd", "Te", "Te", "Te", "Te", "Cd", "Cd", "Cd", "Cd", "Te", "Te", "Te", "Te", "Cd", "Cd", "Te", "Cd", "Cd", "Te", "Te", "Te", "Te", "Ti", "Ti", "Ti", "Ti", "Ti", "Ti", "Ti", "Si", "Si", "Ti", "Ti", "Si", "Ti", "Si", "Si", "Si", "Ti", "Ti", "Ti", "Ti", "Ti", "Ti", "Ti", "Ti", "Si", "Si", "Si", "Ti", "Ti", "Si", "Si", "Si", "Ti", "Ti", "Ti", "Ti", "Ti", "Ti", "Ti", "Ti", "Si", "Si", "Si", "Ti", "Ti", "Si", "Si", "Si", "Ti"], "cartesian_positions_angstrom": [[4.024, 1.514, -16.077], [1.68, 3.856, -16.078], [1.605, 8.31, -16.001], [8.469, 1.437, -15.988], [4.801, 7.555, -16.003], [7.711, 4.641, -15.998], [7.782, 7.623, -15.044], [0.48, 5.88, -14.72], [6.058, 0.33, -14.718], [5.8, 5.652, -14.517], [1.65, 1.485, -14.496], [3.608, 3.438, -14.453], [3.122, 6.103, -14.472], [6.268, 2.972, -14.459], [9.006, 3.245, -14.288], [3.398, 8.838, -14.289], [1.131, 7.964, -13.229], [8.126, 1.017, -13.19], [7.8, 5.143, -12.986], [5.286, 7.66, -12.977], [1.687, 4.079, -12.855], [4.284, 1.508, -12.858], [4.734, 4.595, -12.471], [7.886, 7.754, -11.976], [1.607, 1.385, -11.674], [2.891, 6.43, -11.647], [6.589, 2.801, -11.615], [0.052, 4.601, -10.439], [4.711, 9.165, -10.4], [4.592, 4.52, -9.561], [0.141, 0.082, -9.383], [0.126, 6.828, -8.254], [9.146, 2.562, -8.158], [4.774, 7.051, -8.21], [4.51, 2.044, -8.188], [6.797, 2.314, -6.55], [7.078, 6.963, -6.569], [2.221, 2.321, -6.553], [2.454, 6.965, -6.573], [6.959, 4.639, -4.92], [6.959, 9.278, -4.92], [2.32, 4.639, -4.92], [2.32, 9.278, -4.92], [0.0, 0.0, -3.28], [0.0, 4.639, -3.28], [4.639, 0.0, -3.28], [4.639, 4.639, -3.28], [0.0, 2.32, -1.64], [0.0, 6.959, -1.64], [4.639, 2.32, -1.64], [4.639, 6.959, -1.64], [2.32, 6.959, 0.0], [2.32, 2.32, 0.0], [6.959, 6.959, 0.0], [6.959, 2.32, 0.0], [2.32, 9.278, 1.64], [2.32, 4.639, 1.64], [6.959, 9.278, 1.64], [6.959, 4.639, 1.64], [4.639, 4.639, 3.28], [4.639, 0.0, 3.28], [9.278, 4.639, 3.28], [9.278, 0.0, 3.28], [4.639, 6.959, 4.92], [4.639, 2.32, 4.92], [9.278, 6.959, 4.92], [9.278, 2.32, 4.92], [6.951, 2.396, 6.537], [6.93, 6.796, 6.582], [2.333, 2.153, 6.531], [2.341, 7.0, 6.563], [2.733, -0.029, 8.247], [6.498, 4.562, 8.278], [2.431, 4.58, 8.141], [6.753, 0.038, 8.155], [0.114, 8.979, 8.779], [9.103, 4.651, 8.998], [9.244, 6.904, 10.867], [3.12, 5.291, 10.894], [7.21, 0.866, 10.959], [5.764, 7.361, 11.977], [0.213, 3.53, 11.978], [1.951, 9.16, 12.187], [4.621, 2.475, 12.3], [7.738, 5.587, 12.766], [8.269, 8.59, 13.167], [1.509, 6.044, 13.192], [4.658, 5.034, 13.37], [7.174, 2.512, 13.366], [4.418, -0.064, 13.563], [2.122, 2.294, 13.583], [9.082, 1.303, 14.645], [3.467, 6.932, 14.651], [6.252, 7.191, 14.805], [0.071, 4.089, 14.808], [8.864, 6.694, 14.827], [1.536, 8.658, 14.863], [6.697, 4.543, 14.864], [6.459, 0.558, 15.077], [2.719, 4.308, 15.092], [4.708, 2.548, 15.381], [7.689, 2.614, 16.335], [4.77, 5.534, 16.343], [4.015, 8.73, 16.35], [1.601, 1.86, 16.353], [8.468, 8.638, 16.432], [1.519, 6.31, 16.441], [7.736, 5.582, 17.096], [0.426, 3.98, 17.425], [6.136, 7.55, 17.422], [5.689, 3.532, 17.75], [6.254, 0.934, 17.732], [3.091, 4.099, 17.739], [3.668, 1.514, 17.859], [3.295, 6.746, 18.234], [8.899, 1.139, 18.23], [1.673, 8.798, 18.386], [0.875, 5.696, 19.28], [7.852, 8.0, 19.276], [4.695, 8.779, 19.274], [1.656, 2.541, 19.276], [7.773, 3.32, 19.274], [5.478, 5.615, 19.272], [4.679, 2.525, 20.164], [6.73, 0.904, 20.318], [3.056, 4.573, 20.324], [2.683, 0.53, 20.691], [3.258, 7.221, 20.818], [0.098, 1.104, 20.815], [0.664, 7.788, 20.787], [0.214, 3.77, 21.127], [5.926, 7.336, 21.12], [7.889, 5.733, 21.467]]}}], "notes_on_the_results": {"notes": ["in cell 1 the two interfaces together are rich in the semiconductor's anions, as the search could choose among a face's endings and add atoms; a real contact with fewer to draw on could have another barrier", "at electron barriers under 0.12 eV the Fermi level is inside r²SCAN's own conduction band, whose electrons may hold the barrier up", "the search could add or remove atoms at the chemical potentials given, as if from a reservoir, and the interface energy includes what that gained; had the two crystals been their only source, with pure elements left over, the same cells would give 1.42 J/m², or less if those elements reacted in turn", "the calculated gap is 0.2 to 0.4 eV narrower than the measured one"]}, "run_times": ["structure search with the learned potential PET-MAD (133 atoms): 839 s on 16 vCPUs (AMD EPYC).", "r²SCAN relaxation in our DFT code (133 atoms): 159 s on 16 vCPUs (AMD EPYC).", "r²SCAN single point in our DFT code (133 atoms): 585 s on 60 vCPUs (Intel Xeon)."]}